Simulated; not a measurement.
{"defect": "a dangling bond on N, backed by three Ga", "passivant": "S in place of the N", "place": "1.1 Å into the GaN from interface 2, the N face, (000-1), of GaN under Si₃N₄", "stack": "Si₃N₄ on the polar faces of GaN", "series": ["one dangling bond's passivants (at H164, a dangling bond on N, backed by three Ga) in a stack of Si₃N₄ on the polar faces of GaN, by the passivant", "S in place of the N on the dangling bonds in a stack of Si₃N₄ on the polar faces of GaN", "S in place of the X (X is the site's own atom), at the dangling bond that H164 leaves in a stack of Si₃N₄ on the polar faces of Al₀.₂₅Ga₀.₇₅N, and in stacks of the same bonding, by the channel's share of Al"], "model": "The clean cell has 292 atoms and is 11.5 × 11.5 Å in the plane. It repeats 12 Å of GaN and 11 Å of amorphous Si₃N₄, with no vacuum. In the plane the GaN has r²SCAN's lattice constant (a = 3.184 Å). The film is one small network of about 3.0 g/cm³, which stands in for the glass. 10% of its atoms are H, which its band edges and permittivity leave out. Interface 1 has 13 Ga–N bonds to the film. Interface 2 has seven N–Si bonds to the film, with three threefold N atoms left unbonded to it. Both faces' bonding was chosen by counting electrons, to fill every bond and to offset the crystal's polarisation. In r²SCAN the highest filled level, which lies mostly on N in the film, is 0.4 eV over the channel's valence edge. The cell has one twofold N atom, five fourfold N atoms and one fivefold Si atom. The cell is one of 48 networks that were annealed by switching bonds under a model of springs, with 21 H atoms on chosen sorts of site. The learned potential PET-MAD relaxed the lowest, and r²SCAN chose among eight for a low energy, a clean gap, a small field in the channel and a usual density. The cell was aged until 47 anneals and pushes with PET-MAD proposed nothing that r²SCAN put 0.01 eV lower. r²SCAN then relaxed its atoms and its period. A real interface has many local structures, and this is only one.", "method": "Plane-wave PAW DFT in our DFT code, with waves that fade out about a cutoff of 510 eV and end at 561, the one k-point (¼, ¼, ¼) and 0.01 eV of Gaussian smearing. The meta-GGA r²SCAN and the screened hybrid HSE06 each relaxed all the atoms, at a fixed lattice. The learned potential PET-MAD, which knows no charge, relaxed 12 starts of the bare defect and 17 with the passivant, and proposed their forms. Rough neutral single points, and then the relaxed states' orbitals, suggested which charges could be stable with the Fermi level between about 0.0 and 4.7 eV on HSE06's scale below. No charge past ±4 was tried, nor past ±2 in a cell that differs from the clean one only by an O atom or an added H. r²SCAN relaxed the likeliest forms, and any that were built by rule, with the charge +3, +2, +1, 0 or −1 when bare and +2, +1 or 0 with the passivant. HSE06 relaxed the lowest of them, and further starts. Each charge's lowest state was then solved again with a free spin and a search for lower electronic states. A charge counts only if it stays at the defect, and its periodic images are removed by this study's own solution of Komsa and Pasquarello's model for layered dielectrics. The single points are only of the charges that HSE06 holds. So small a cell can't show a shallow level. A layer's band edges are calculated apart, in the same functional on a k-mesh, and lined up by the potential at its inner atoms. They are the bulk material's, and lack a thin layer's confinement, though a monolayer's are those of the lone sheet. A crystal's have r²SCAN's shift from spin–orbit coupling, which nothing else has, and a glass's lie in the tails of its bands. No energy has vibrations or temperature.", "known_errors": "Against 10 measured activation energies of H₂'s reaction with dangling bonds and of the H's loss, with zero-point terms, HSE06 was 0.35 eV off on average (16% of their size). That missed our marks, but beat predicting no change between like cases. The others' mean misses were: HISS 0.36 eV (17%), r²SCAN 0.39 eV (18%). At the Si and Ge of a channel, its barriers counted from H₂ in the gas were on average 0.33 eV too low (21%), and its energies to free an H atom 0.48 eV too high (18%). Some of the measured barriers count from H₂ dissolved in the oxide, which could move that first error by 0.1 eV (6%) either way. Those are all in Si, SiGe, SiC or SiO₂, and no other material's, passivant's or step's energy was checked. r²SCAN's anharmonic X–H stretches were on average 2.6% from 12 measured ones, some of them on free surfaces. That failed our check, as it did no better between like cases than predicting no change. Against 10 measured levels of dangling bonds at Si and SiC under SiO₂, HSE06 was 0.58 eV off on average (28% of the gap). That failed our check, as it did no better between like cases than predicting no change. On Si its +1/0 levels were on average 0.31 eV too low (28%), and its 0/−1 levels 0.13 eV too high (12%). On SiC those of a C adatom over a second-layer C, which may not be the measured centre, were 2.01 eV too high (62%). On the hollow site, which was tried afterwards, its +1/0 level was 0.43 eV too low (13%), and its 0/−1 level 0.92 eV too high (28%). Against 46 measured levels of main-group defects in bulk crystals, placed in the middle of such stacks' channels, HSE06 gave a value for 43, and was 0.13 eV off on average (7% of the gap). That missed our marks, but beat predicting no change between like cases. Against 24 measured levels of transition metals placed likewise, HSE06 was 0.18 eV off on average (13% of the gap). That passed our check. Against 9 measured levels in insulators, which are less surely assigned, HSE06 gave a value for 7, and was 0.54 eV off on average (8% of the insulator's calculated gap), mostly too low. That missed our marks, but beat predicting no change between like cases. Against 36 measured valence offsets at insulators, HSE06 was 0.73 eV off on average (36% of their size), mostly too low. That missed our marks, but beat predicting no change between like cases. HSE06's isotropic hyperfine couplings were a median of 22% from 9 measured ones. That missed our marks, but beat predicting no change between like cases. This stack's HSE06 barrier for holes from amorphous Si₃N₄ into GaN, at its (0001) face, is 0.10 eV (23%) over the median of 4 laboratories' measurements, which span 1.6 eV. This stack's HSE06 barrier for holes from GaN into amorphous Si₃N₄, at its (000-1) face, is 0.51 eV (11% of the latter layer's calculated gap) under the median of 2 laboratories' measurements. At the nitride's K centre (a dangling bond on Si with three N behind it), HSE06 had the neutral's spin on that Si, as measured, at 6 of 6 sites, and the measured negative U at 2 of 6 sites (with no value at 1). The mean of its two levels was 1.22 eV too low (27% of the gap). This is no independent check. A 4×4 k-mesh moved r²SCAN's formation energies of seven defects by up to 0.03 eV (about 1%) in a stack on Si that is 12 Å wide, and a Si vacancy's by 0.18 eV (about 5%) in one of 11 Å. The search for forms had one round unless the method says two, and it can miss a lower one, above all in a glass. After one round, a harder search put some charge over 0.1 eV lower in r²SCAN in 18 of 70 random defects, by 0.55 eV on average (19% of those formation energies) and up to 1.3. After two, a third round did so in 8 of 50 others, by 0.47 eV on average (23% of those formation energies) and up to 1.0. A state with fewer than two unpaired electrons had our DFT code's light search for lower electronic states, and its standard one lowered none of 180 such states. In 139 defects, VASP's r²SCAN levels on the same structures differed by 0.02 eV on average (0.8% of the first layer's HSE06 gap). In 73 cases drawn at random, a wider search from another seed found a passivated form over 0.1 eV lower in r²SCAN for 21, by up to 3.44 eV (74% of its binding energy). In 69 cases, VASP's r²SCAN binding energy on the same structures differed by 0.03 eV on average (0.5%).", "notes": ["In HSE06 the valence band of amorphous Si₃N₄ reaches into the gap of GaN, to 0.28 eV, so a level or a Fermi level under that lies in that band.", "With the passivant: Other charges were tried only in r²SCAN, which gave none that HSE06 took up. This cell can't show a shallow level."], "conventions": "Edges, levels and orbitals count from each functional's own valence edge of GaN, where that layer comes nearest to the bare defect. A built-in field makes that edge vary with depth, which moves any energy that changes the charge. A binding energy is what it takes to remove the passivant, and a reaction energy is negative where passivation gives energy off. A solid element has its r²SCAN structure, a dense k-mesh, and no spin unless it's Cr, Mn, Fe, Co or Ni. An energy at an edge or at mid-gap has the Fermi level there in GaN, and each defect in its lowest held charge. Atoms keep their numbers in the clean stack, added ones follow those, and z runs across the layers. Each near atom is at its periodic image nearest the defect, so a bond may cross the cell's edge. An IAO charge is an atom's charge in our DFT code's intrinsic atomic orbitals.", "band_edges_eV": {"HSE06": {"GaN": {"valence": 0.0, "conduction": 3.21}, "amorphous Si₃N₄": {"valence": 0.28, "conduction": 4.72}}, "HISS": {"GaN": {"valence": 0.0, "conduction": 4.06}, "amorphous Si₃N₄": {"valence": 0.21, "conduction": 5.49}}, "TASK": {"GaN": {"valence": 0.0, "conduction": 3.11}, "amorphous Si₃N₄": {"valence": 0.36, "conduction": 4.87}}, "r²SCAN": {"GaN": {"valence": 0.0, "conduction": 2.36}, "amorphous Si₃N₄": {"valence": 0.37, "conduction": 3.92}}, "G₀W₀ from HSE06, in the bulk crystal, on HSE06's scale, with no like correction to the defect's levels": {"known_error": "G₀W₀'s edges aren't shown to be better than the hybrids'. It has no vertex terms or vibrations, its gap of Si is 1.41 eV, or 26% over the 1.12 measured at room temperature, and a start from r²SCAN made seven crystals' gaps 6 to 15% narrower.", "GaN": {"valence": -0.8, "conduction": 3.11}}}, "reaction_energy_at_mid-gap_eV": {"exchanging atoms with orthorhombic S₈ and N₂ molecules": {"HSE06": -1.9, "HISS": -1.97, "r²SCAN": -1.62}}, "effect on the gap of GaN": {"bare, it has a deep level in the gap; with the passivant, it is neutral across the gap": ["HSE06", "HISS", "r²SCAN"]}, "lowest_held_charges_as_the_Fermi_level_rises_through_that_gap": {"bare": {"HSE06": ["0", "−1"], "HISS": ["0", "−1"], "TASK": ["0", "−1"], "r²SCAN": ["0", "−1"]}, "passivated": {"HSE06": ["0"], "HISS": ["0"], "r²SCAN": ["0"]}}, "charge_transition_levels_eV": {"bare": {"0/−1": {"HSE06": 1.41, "HISS": 1.87, "TASK": 0.88, "r²SCAN": 0.9}}, "passivated": "No deep level was found."}, "agreement_of_the_functionals": {"all_give_the_reaction_with_the_elements_one_sign": true, "all_give_one_effect_on_the_gap": true}, "bare_at_mid-gap_in_HSE06": [{"charge": "−1", "net_spin_moment_mu_B": 0, "atoms": [{"atom": "N6", "bonds_angstrom": {"Ga24": 1.843, "Ga21": 1.85, "Ga22": 1.857}, "bond_angles_degrees": [109.1, 111.9, 117.5], "iao_charge": -0.93, "iao_charge_in_the_clean_stack": -0.84}], "largest_move_of_a_host_atom_angstrom": {"within 5 Å": 0.1, "beyond": 0.03}, "localised_orbitals": [{"eV": 0.93, "spin": "both", "filling": 1.0, "share_on_the_near_atoms": 0.88, "largest_shares": {"N6": 0.6}}], "included_correction_for_periodic_images_eV": 0.11}], "passivated_in_HSE06": [{"charge": "0", "net_spin_moment_mu_B": 0, "atoms": [{"atom": "S293", "bonds_angstrom": {"Ga24": 2.246, "Ga21": 2.25, "Ga22": 2.267}, "bond_angles_degrees": [95.6, 97.2, 101.3], "iao_charge": -0.21}], "new_bonds_angstrom": {"Ga21–S293": 2.25, "Ga22–S293": 2.27, "Ga24–S293": 2.25}, "largest_move_of_a_host_atom_angstrom": {"within 5 Å": 0.12, "beyond": 0.04}, "included_correction_for_periodic_images_eV": 0.0, "near_atoms_angstrom": {"S293": [0.0, 0.0, 0.0], "Ga24": [1.85, 0.5, 1.18], "Ga21": [-0.41, -1.95, 1.05], "Ga22": [-1.42, 1.4, 1.09], "N3": [-2.16, -2.27, 0.22], "N12": [2.16, 2.25, 0.45], "N256": [1.29, 1.28, -2.64], "N175": [-1.21, -1.31, -2.75], "H163": [3.16, -0.75, -0.43], "N1": [-0.94, 3.09, 0.56], "N15": [-3.16, 0.79, 0.48], "N11": [3.14, -0.8, 0.59], "H176": [-1.72, -0.43, -2.78], "N5": [0.91, -3.14, 0.57], "H162": [-3.21, 0.77, -0.54], "Si196": [2.18, 2.19, -1.31], "N36": [-0.48, -1.79, 3.02]}}], "charges_tried_and_not_held_with_the_passivant": {"r²SCAN": {"+2": "a hole lay in the stack's own filled states, wholly or in part", "+1": "a hole lay in the stack's own filled states, wholly or in part"}}, "run_times": ["r²SCAN relaxation in our DFT code, 10 runs (291 to 292 atoms): 60 to 1,423 s each on 16 vCPUs (AMD EPYC, Intel Xeon).", "search of the defect's forms with the learned potential PET-MAD, 2 runs (291 atoms): 213 to 247 s each on 16 vCPUs (Intel Xeon).", "r²SCAN single point with a search for lower states in our DFT code, 3 runs (291 to 292 atoms): 124 to 284 s each on 16 vCPUs (AMD EPYC).", "r²SCAN rough single points on the proposed forms in our DFT code, 3 runs (291 atoms): 71 to 229 s each on 16 vCPUs (AMD EPYC, Intel Xeon).", "HSE06 relaxation in our DFT code (292 atoms): 520 s on 16 vCPUs (AMD EPYC).", "HSE06 single point with a search for lower states in our DFT code (292 atoms): 599 s on 32 vCPUs (AMD EPYC).", "HSE06 relaxation in our DFT code, 4 runs (291 atoms): 16 to 37 s each on one H100.", "HSE06 single point with a search for lower states in our DFT code, 3 runs (291 atoms): 38 to 52 s each on one H100.", "HISS single point with a search for lower states in our DFT code, 3 runs (291 atoms): 55 to 70 s each on one H100.", "HISS single point with a search for lower states in our DFT code (292 atoms): 620 s on 32 vCPUs (AMD EPYC).", "TASK single point with a search for lower states in our DFT code, 2 runs (291 atoms): 18 to 19 s each on one H100.", "TASK single point with a search for lower states in our DFT code (292 atoms): 135 s on 16 vCPUs (AMD EPYC).", "r²SCAN relaxation in our DFT code, 6 runs (291 atoms): 11 to 33 s each on one H100.", "r²SCAN single point with a search for lower states in our DFT code (291 atoms): 13 s on one H100."]}